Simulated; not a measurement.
{"series": "GaN with 4 X on cation sites and 4 Ti on cation sites, in a cell of 48 formula units, stress-free", "what_changes": "the element X", "about": "These values are gathered from the members' own records, and the series may have further members that aren't given here. A pair of members is compared in the methods that have both. The methods disagree on it if two put it in opposite orders, each by more than any stated margin, and it's otherwise too close to tell if one is within that margin. Signs are counted likewise. A percentage is null where the mean size is within the margin. Agreement between methods doesn't show that they're right.", "quantities": [{"quantity": "the rock salt phase's energy over the wurtzite phase's, in meV per formula unit", "methods_and_checks": ["DFT, from structures that the learned potential PET-MAD proposed. Each semilocal functional has its own relaxations, and any other method is a single point on those of r²SCAN+rVV10. Rock salt's cations are always quasi-random. The nearest checks against measurements follow, for r²SCAN+rVV10. The dopant's share past which rock salt is lower than wurtzite, against where it first appears in films: 33% off on 4 values (mark 25%). This missed our marks. It's 49% against 35 to 40% in AlScN, 37% against 58% in ZnMgO, and 19% against 30% in AlCrN."], "members": [{"member": "Mg", "r²SCAN+rVV10": 642.5, "r²SCAN": 697.5, "PBEsol": 613.4, "LDA": 619.8, "HSE06": 706.2}, {"member": "Ca", "r²SCAN+rVV10": 613.2, "r²SCAN": 667.7, "PBEsol": 579.0, "LDA": 583.2, "HSE06": 682.9}, {"member": "Zn", "r²SCAN+rVV10": 715.4, "r²SCAN": 771.1, "PBEsol": 689.1, "LDA": 700.7, "HSE06": 779.4}, {"member": "Be", "r²SCAN+rVV10": 742.1, "r²SCAN": 790.3, "PBEsol": 709.2, "LDA": 720.8, "HSE06": 795.4}, {"member": "Sr", "note": "No value, as the rock salt phase distorted past our own limit of 0.40 Å rms."}], "agreement": {"margin": 2.0, "all methods": {"on_each_member's_sign": {"agree": 4, "disagree": 0}, "on_each_pair's_order": {"agree": 6, "disagree": 0}}, "r²SCAN against r²SCAN+rVV10": {"on_each_member's_sign": {"agree": 4, "disagree": 0}, "on_each_pair's_order": {"agree": 6, "disagree": 0}, "mean_difference": 53.3, "mean_absolute_difference_as_percent_of_the_mean_size": 7.9, "mean_absolute_difference_in_changes_between_members_as_percent_of_their_mean_size": 5.0}, "PBEsol against r²SCAN+rVV10": {"on_each_member's_sign": {"agree": 4, "disagree": 0}, "on_each_pair's_order": {"agree": 6, "disagree": 0}, "mean_difference": -30.6, "mean_absolute_difference_as_percent_of_the_mean_size": 4.5, "mean_absolute_difference_in_changes_between_members_as_percent_of_their_mean_size": 6.0}, "LDA against r²SCAN+rVV10": {"on_each_member's_sign": {"agree": 4, "disagree": 0}, "on_each_pair's_order": {"agree": 6, "disagree": 0}, "mean_difference": -22.2, "mean_absolute_difference_as_percent_of_the_mean_size": 3.3, "mean_absolute_difference_in_changes_between_members_as_percent_of_their_mean_size": 10.3}, "HSE06 against r²SCAN+rVV10": {"on_each_member's_sign": {"agree": 4, "disagree": 0}, "on_each_pair's_order": {"agree": 6, "disagree": 0}, "mean_difference": 62.7, "mean_absolute_difference_as_percent_of_the_mean_size": 9.2, "mean_absolute_difference_in_changes_between_members_as_percent_of_their_mean_size": 10.8}}}, {"quantity": "the wurtzite phase's gap, in eV", "methods_and_checks": ["DFT, from structures that the learned potential PET-MAD proposed. Each semilocal functional has its own relaxations, and any other method is a single point on those of r²SCAN+rVV10. The gap counts a defect's level. The nearest checks against measurements follow. The HSE06 gap, against AlScN, AlBN, AlYN and ZnMgO films: 12% off on 13 values (mark 10%); the changes are 39% off; 7 of 8 go the right way. This missed our marks."], "members": [{"member": "Mg", "r²SCAN+rVV10": 2.09, "r²SCAN": 2.1, "PBEsol": 1.8, "LDA": 1.76, "HSE06": 2.98}, {"member": "Ca", "r²SCAN+rVV10": 2.04, "r²SCAN": 2.04, "PBEsol": 1.72, "LDA": 1.72, "HSE06": 2.98}, {"member": "Zn", "r²SCAN+rVV10": 1.88, "r²SCAN": 1.9, "PBEsol": 1.61, "LDA": 1.56, "HSE06": 2.79}, {"member": "Be", "r²SCAN+rVV10": 2.07, "r²SCAN": 2.08, "PBEsol": 1.78, "LDA": 1.73, "HSE06": 2.93}, {"member": "Sr", "r²SCAN+rVV10": 1.86, "r²SCAN": 1.86, "PBEsol": 1.46, "LDA": 1.57, "HSE06": 2.78}], "agreement": {"margin": 0.03, "all methods": {"on_each_member's_sign": {"agree": 5, "disagree": 0}, "on_each_pair's_order": {"agree": 6, "disagree": 1, "too_close_to_tell": 3}}, "r²SCAN against r²SCAN+rVV10": {"on_each_member's_sign": {"agree": 5, "disagree": 0}, "on_each_pair's_order": {"agree": 7, "disagree": 0, "too_close_to_tell": 3}, "mean_difference": 0.008, "mean_absolute_difference_as_percent_of_the_mean_size": 0.4, "mean_absolute_difference_in_changes_between_members_as_percent_of_their_mean_size": 7.7}, "PBEsol against r²SCAN+rVV10": {"on_each_member's_sign": {"agree": 5, "disagree": 0}, "on_each_pair's_order": {"agree": 7, "disagree": 0, "too_close_to_tell": 3}, "mean_difference": -0.314, "mean_absolute_difference_as_percent_of_the_mean_size": 15.8, "mean_absolute_difference_in_changes_between_members_as_percent_of_their_mean_size": 44.6}, "LDA against r²SCAN+rVV10": {"on_each_member's_sign": {"agree": 5, "disagree": 0}, "on_each_pair's_order": {"agree": 7, "disagree": 0, "too_close_to_tell": 3}, "mean_difference": -0.32, "mean_absolute_difference_as_percent_of_the_mean_size": 16.1, "mean_absolute_difference_in_changes_between_members_as_percent_of_their_mean_size": 16.9}, "HSE06 against r²SCAN+rVV10": {"on_each_member's_sign": {"agree": 5, "disagree": 0}, "on_each_pair's_order": {"agree": 6, "disagree": 0, "too_close_to_tell": 4}, "mean_difference": 0.904, "mean_absolute_difference_as_percent_of_the_mean_size": 45.5, "mean_absolute_difference_in_changes_between_members_as_percent_of_their_mean_size": 29.2}}}, {"quantity": "the barrier to uniform reversal by the layered hexagonal structure, in meV per formula unit", "methods_and_checks": ["DFT, from structures that the learned potential PET-MAD proposed. Each semilocal functional has its own relaxations, and any other method is a single point on those of r²SCAN+rVV10. A barrier is its top over the starting state, so it leaves out the larger climb from any lower structure on the way. Barriers have no measured values. The nearest checks against measurements follow, for r²SCAN+rVV10. The steepest slope of a uniform reversal's energy against its polarisation, in stress-free cells, against alloy films' coercive fields: 4.0 times as large on 9 values (mark 50%). This missed our marks. In clamped AlScN it's 6 times. Films switch by nuclei and moving walls. That slope's relative changes, against those of coercive fields: the changes are 39% off; 12 of 14 go the right way. This met our marks."], "members": [{"member": "Mg", "r²SCAN+rVV10": 350.9, "r²SCAN": 359.6, "PBEsol": 331.4, "LDA": 341.2, "HSE06": 356.9}, {"member": "Ca", "r²SCAN+rVV10": 350.2, "r²SCAN": 359.5, "PBEsol": 325.6, "LDA": 333.7, "HSE06": 359.2}, {"member": "Zn", "r²SCAN+rVV10": 373.6, "r²SCAN": 380.9, "PBEsol": 353.1, "LDA": 365.6, "HSE06": 377.2}, {"member": "Be", "r²SCAN+rVV10": 373.2, "r²SCAN": 378.1, "PBEsol": 353.3, "LDA": 366.2, "HSE06": 373.7}, {"member": "Sr", "r²SCAN+rVV10": 395.4, "r²SCAN": 402.7, "PBEsol": 364.6, "LDA": 376.5, "HSE06": 401.4}], "agreement": {"margin": 2.0, "all methods": {"on_each_member's_sign": {"agree": 5, "disagree": 0}, "on_each_pair's_order": {"agree": 8, "disagree": 1, "too_close_to_tell": 1}}, "r²SCAN against r²SCAN+rVV10": {"on_each_member's_sign": {"agree": 5, "disagree": 0}, "on_each_pair's_order": {"agree": 8, "disagree": 0, "too_close_to_tell": 2}, "mean_difference": 7.5, "mean_absolute_difference_as_percent_of_the_mean_size": 2.0, "mean_absolute_difference_in_changes_between_members_as_percent_of_their_mean_size": 9.0}, "PBEsol against r²SCAN+rVV10": {"on_each_member's_sign": {"agree": 5, "disagree": 0}, "on_each_pair's_order": {"agree": 8, "disagree": 0, "too_close_to_tell": 2}, "mean_difference": -23.1, "mean_absolute_difference_as_percent_of_the_mean_size": 6.3, "mean_absolute_difference_in_changes_between_members_as_percent_of_their_mean_size": 24.1}, "LDA against r²SCAN+rVV10": {"on_each_member's_sign": {"agree": 5, "disagree": 0}, "on_each_pair's_order": {"agree": 8, "disagree": 0, "too_close_to_tell": 2}, "mean_difference": -12.0, "mean_absolute_difference_as_percent_of_the_mean_size": 3.3, "mean_absolute_difference_in_changes_between_members_as_percent_of_their_mean_size": 28.6}, "HSE06 against r²SCAN+rVV10": {"on_each_member's_sign": {"agree": 5, "disagree": 0}, "on_each_pair's_order": {"agree": 8, "disagree": 0, "too_close_to_tell": 2}, "mean_difference": 5.02, "mean_absolute_difference_as_percent_of_the_mean_size": 1.4, "mean_absolute_difference_in_changes_between_members_as_percent_of_their_mean_size": 17.2}}}, {"quantity": "the barrier on the lowest free path found, in meV per formula unit", "methods_and_checks": ["DFT, from structures that the learned potential PET-MAD proposed. Each semilocal functional has its own relaxations, and any other method is a single point on those of r²SCAN+rVV10. A barrier is its top over the starting state, so it leaves out the larger climb from any lower structure on the way. On a free path the rows of atoms needn't reverse in step, so its barrier depends on the cell's size. The main method is r²SCAN+rVV10. The other methods have only the saddle that is highest in the main one. Barriers have no measured values. The nearest checks against measurements follow, for r²SCAN+rVV10. The steepest slope of a uniform reversal's energy against its polarisation, in stress-free cells, against alloy films' coercive fields: 4.0 times as large on 9 values (mark 50%). This missed our marks. In clamped AlScN it's 6 times. Films switch by nuclei and moving walls. That slope's relative changes, against those of coercive fields: the changes are 39% off; 12 of 14 go the right way. This met our marks."], "members": [{"member": "Mg", "r²SCAN+rVV10": 102.4, "r²SCAN": 97.2, "PBEsol": 95.7, "LDA": 101.9, "HSE06": 93.8}, {"member": "Ca", "r²SCAN+rVV10": 92.1, "r²SCAN": 86.9, "PBEsol": 85.0, "LDA": 90.9, "HSE06": 83.6}, {"member": "Zn", "r²SCAN+rVV10": 104.5, "r²SCAN": 98.9, "PBEsol": 97.5, "LDA": 104.2, "HSE06": 95.1}, {"member": "Be", "r²SCAN+rVV10": 101.6, "r²SCAN": 95.9, "PBEsol": 95.3, "LDA": 101.7, "HSE06": 92.1}, {"member": "Sr", "note": "Its own record lists a doubt. ", "r²SCAN+rVV10": 87.9, "r²SCAN": 83.9, "PBEsol": 81.5, "LDA": 86.9, "HSE06": 81.3}], "agreement": {"margin": 2.0, "all methods": {"on_each_member's_sign": {"agree": 5, "disagree": 0}, "on_each_pair's_order": {"agree": 8, "disagree": 0, "too_close_to_tell": 2}}, "r²SCAN against r²SCAN+rVV10": {"on_each_member's_sign": {"agree": 5, "disagree": 0}, "on_each_pair's_order": {"agree": 8, "disagree": 0, "too_close_to_tell": 2}, "mean_difference": -5.14, "mean_absolute_difference_as_percent_of_the_mean_size": 5.3, "mean_absolute_difference_in_changes_between_members_as_percent_of_their_mean_size": 8.7}, "PBEsol against r²SCAN+rVV10": {"on_each_member's_sign": {"agree": 5, "disagree": 0}, "on_each_pair's_order": {"agree": 8, "disagree": 0, "too_close_to_tell": 2}, "mean_difference": -6.7, "mean_absolute_difference_as_percent_of_the_mean_size": 6.9, "mean_absolute_difference_in_changes_between_members_as_percent_of_their_mean_size": 5.1}, "LDA against r²SCAN+rVV10": {"on_each_member's_sign": {"agree": 5, "disagree": 0}, "on_each_pair's_order": {"agree": 9, "disagree": 0, "too_close_to_tell": 1}, "mean_difference": -0.58, "mean_absolute_difference_as_percent_of_the_mean_size": 0.6, "mean_absolute_difference_in_changes_between_members_as_percent_of_their_mean_size": 7.6}, "HSE06 against r²SCAN+rVV10": {"on_each_member's_sign": {"agree": 5, "disagree": 0}, "on_each_pair's_order": {"agree": 8, "disagree": 0, "too_close_to_tell": 2}, "mean_difference": -8.52, "mean_absolute_difference_as_percent_of_the_mean_size": 8.7, "mean_absolute_difference_in_changes_between_members_as_percent_of_their_mean_size": 15.4}}}, {"quantity": "the polarisation that reverses by the layered hexagonal structure, in μC/cm²", "methods_and_checks": ["DFT, from structures that the learned potential PET-MAD proposed. Each semilocal functional has its own relaxations, and any other method is a single point on those of r²SCAN+rVV10. The nearest checks against measurements follow, for r²SCAN+rVV10. The polarisation, against the remanent one of AlScN, AlBN, AlYN, AlGdN, GaScN and ZnMgO films: 7% off on 15 values (mark 10%); the changes are 37% off; 6 of 6 go the right way. This met our marks."], "members": [{"member": "Mg", "r²SCAN+rVV10": 130.9, "r²SCAN": 130.4, "PBEsol": 130.6, "LDA": 133.2}, {"member": "Ca", "r²SCAN+rVV10": 127.7, "r²SCAN": 127.3, "PBEsol": 127.5, "LDA": 129.9}, {"member": "Zn", "r²SCAN+rVV10": 131.8, "r²SCAN": 131.2, "PBEsol": 131.6, "LDA": 134.2}, {"member": "Be", "r²SCAN+rVV10": 134.3, "r²SCAN": 133.7, "PBEsol": 134.1, "LDA": 136.8}, {"member": "Sr", "r²SCAN+rVV10": 126.9, "r²SCAN": 126.4, "PBEsol": 126.6, "LDA": 129.1}], "agreement": {"margin": 0.3, "all methods": {"on_each_member's_sign": {"agree": 5, "disagree": 0}, "on_each_pair's_order": {"agree": 10, "disagree": 0}}, "r²SCAN against r²SCAN+rVV10": {"on_each_member's_sign": {"agree": 5, "disagree": 0}, "on_each_pair's_order": {"agree": 10, "disagree": 0}, "mean_difference": -0.52, "mean_absolute_difference_as_percent_of_the_mean_size": 0.4, "mean_absolute_difference_in_changes_between_members_as_percent_of_their_mean_size": 2.6}, "PBEsol against r²SCAN+rVV10": {"on_each_member's_sign": {"agree": 5, "disagree": 0}, "on_each_pair's_order": {"agree": 10, "disagree": 0}, "mean_difference": -0.24, "mean_absolute_difference_as_percent_of_the_mean_size": 0.2, "mean_absolute_difference_in_changes_between_members_as_percent_of_their_mean_size": 1.6}, "LDA against r²SCAN+rVV10": {"on_each_member's_sign": {"agree": 5, "disagree": 0}, "on_each_pair's_order": {"agree": 10, "disagree": 0}, "mean_difference": 2.32, "mean_absolute_difference_as_percent_of_the_mean_size": 1.8, "mean_absolute_difference_in_changes_between_members_as_percent_of_their_mean_size": 4.2}}}]}